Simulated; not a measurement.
{"formula": "C11H12F6", "space_group": "P-1", "property": "relaxed structure and formation energy", "method": {"name": "r²SCAN+rVV10", "program": "dft", "known_error": "On molecular and organic crystals with hydrogen in our tests, none with a Hubbard U, it put 14 formation energies 0.1 eV per atom below their measured enthalpies, and made volumes 5% too small, on average. Its competing phases and elements may have used any of our builds. Put on one zero, their energies agreed within 0.13 meV per atom in nine of ten, but about one magnetic run in fifty ended in another state."}, "notes": ["The hull is built from a list of measured and predicted phases of these elements, in the same method. Most of those were relaxed by a learned potential and then loosely by DFT, which in a few left the potential's cell as it was.", "The formation energy leaves out zero-point energy, which matters with so much hydrogen.", "The cohesive energy is relative to free atoms, and not to free molecules.", "An organic compound can lie far above the hull and still keep, since its bonds change only over high barriers.", "The groups are judged by their atoms' distances, and leave out bonds to metals.", "A label such as C1 counts that element's sites, in the structure's order.", "The formation energy is relative to graphite, H₂ molecules and F₂ molecules.", "Our list of phases has no other structure of this formula, so none was compared.", "In a crystal of molecules, the gap in r²SCAN+rVV10 was typically 35 to 45% narrower than by G₀W₀ in our tests."], "values": {"formation_energy_eV_per_atom": -0.581, "energy_above_hull_meV_per_atom": 180, "cohesive_energy_eV_per_atom": 4.66, "band_gap_eV": 3.87, "gap_is_direct": false, "least_direct_gap_eV": 4.0, "density_g_per_cm3": 1.66, "volume_Å3_per_atom": 8.9, "magnetic_order": "none", "covalent_groups_of_non_metals_per_formula_unit": {"C11H12F6": 1}, "dimensions_of_bonding": 0, "is_polar": false, "nearest_neighbours_Å": {"C–H": 1.08, "C–C": 1.35, "C–F": 1.35}, "neighbours": {"C1 and C2": "3 C at 1.35 to 1.49 Å", "C3, C6, C7, C8 and C9": "2 H at 1.09 to 1.10 Å (105 to 108° apart) and 2 C at 1.49 to 1.52 Å (C–C–C 104 to 114°)", "C4 and C5": "1 H at 1.08 Å and 2 C at 1.35 to 1.49 Å (C–C–C 109°)", "C10 and C11": "3 F at 1.35 to 1.36 Å and 1 C at 1.50 Å", "H1, H2, H3, H4, H5, H6, H7, H8, H9, H10, H11 and H12": "1 C at 1.08 to 1.10 Å", "F1, F2, F3, F4, F5 and F6": "1 C at 1.35 to 1.36 Å"}, "lowest_mixture_of_other_formulas": [{"formula": "HF", "space_group": "Cmc2_1", "share_of_atoms": 0.414, "formation_energy_eV_per_atom": -1.678, "structure_is_from": "our own calculations"}, {"formula": "C", "share_of_atoms": 0.328}, {"formula": "CH4", "space_group": "I-43m", "share_of_atoms": 0.259, "formation_energy_eV_per_atom": -0.258, "structure_is_from": "the Materials Project"}], "energy_above_that_mixture_meV_per_atom": 180}, "structure": {"cell": {"a": 4.772, "b": 9.45, "c": 12.211, "alpha": 74.61, "beta": 91.13, "gamma": 77.4}, "sites": [["C", "2i", 0.0215, 0.4427, 0.3034], ["C", "2i", 0.0412, 0.5921, 0.2321], ["C", "2i", 0.1375, 0.1606, 0.3702], ["C", "2i", 0.1401, 0.3005, 0.7329], ["C", "2i", 0.175, 0.5385, 0.6204], ["C", "2i", 0.2011, 0.2997, 0.2884], ["C", "2i", 0.2223, 0.773, 0.0737], ["C", "2i", 0.2337, 0.6093, 0.1369], ["C", "2i", 0.2942, 0.374, 0.6364], ["C", "2i", 0.2929, 0.0166, 0.3481], ["C", "2i", 0.3776, 0.7861, 0.9674], ["H", "2i", 0.0007, 0.8372, 0.0477], ["H", "2i", 0.0916, 0.8376, 0.6367], ["H", "2i", 0.1664, 0.2962, 0.2005], ["H", "2i", 0.1737, 0.1797, 0.7674], ["H", "2i", 0.174, 0.5505, 0.0769], ["H", "2i", 0.1972, 0.1539, 0.4585], ["H", "2i", 0.2374, 0.626, 0.5553], ["H", "2i", 0.2548, 0.3419, 0.5584], ["H", "2i", 0.321, 0.8283, 0.1268], ["H", "2i", 0.4294, 0.3, 0.3001], ["H", "2i", 0.4564, 0.5514, 0.1698], ["H", "2i", 0.5294, 0.3418, 0.6553], ["F", "2i", 0.2055, 0.0024, 0.2468], ["F", "2i", 0.2526, 0.8945, 0.4285], ["F", "2i", 0.2597, 0.7313, 0.8906], ["F", "2i", 0.3773, 0.9309, 0.914], ["F", "2i", 0.3429, 0.2903, 0.012], ["F", "2i", 0.4181, 0.9973, 0.6512]], "relaxed_in": "r²SCAN+rVV10", "before_relaxation": {"source": "a measured one from the Crystallography Open Database", "space_group": "P-1", "cell": {"a": 4.898, "b": 9.629, "c": 12.541, "alpha": 74.14, "beta": 89.85, "gamma": 77.13}, "sites": [["C", "2i", 0.0194, 0.4361, 0.3039], ["C", "2i", 0.0389, 0.5847, 0.235], ["C", "2i", 0.135, 0.1571, 0.367], ["C", "2i", 0.1369, 0.3119, 0.7287], ["C", "2i", 0.1706, 0.5477, 0.62], ["C", "2i", 0.1936, 0.2954, 0.2866], ["C", "2i", 0.2137, 0.7664, 0.0792], ["C", "2i", 0.2265, 0.6045, 0.1398], ["C", "2i", 0.2884, 0.3858, 0.6332], ["C", "2i", 0.2952, 0.0165, 0.3464], ["C", "2i", 0.3659, 0.7831, 0.9748], ["H", "2i", 0.015, 0.8202, 0.0609], ["H", "2i", 0.0682, 0.839, 0.6389], ["H", "2i", 0.1553, 0.2934, 0.2096], ["H", "2i", 0.1616, 0.2078, 0.7588], ["H", "2i", 0.1728, 0.5549, 0.0863], ["H", "2i", 0.1838, 0.1564, 0.4438], ["H", "2i", 0.2222, 0.6267, 0.5661], ["H", "2i", 0.2486, 0.3588, 0.5651], ["H", "2i", 0.2969, 0.8121, 0.1289], ["H", "2i", 0.3947, 0.2946, 0.2957], ["H", "2i", 0.4223, 0.5548, 0.1682], ["H", "2i", 0.4936, 0.3586, 0.6508], ["F", "2i", 0.2267, 0.0032, 0.2469], ["F", "2i", 0.2497, 0.8957, 0.4223], ["F", "2i", 0.2582, 0.7297, 0.9001], ["F", "2i", 0.3586, 0.9266, 0.9228], ["F", "2i", 0.3619, 0.287, 0.0082], ["F", "2i", 0.4257, 0.9967, 0.6492]]}}, "measured": ["Measured at 100 K: a = 4.898 Å, b = 9.629 Å, c = 12.541 Å, α = 74.14°, β = 89.85° and γ = 77.13° (Steffen et al., Organometallics, 2007; COD 4073556). The relaxed volume is 6.7% smaller. In the measured cell, the relaxed fractional coordinates put every atom but H within 0.15 Å of its measured place, and every H within 0.26 Å. A measured place of H is often rough, above all where it was found with X-rays, which hardly see H and put it too near the atom that it is bonded to."], "notes_on_the_results": {"notes": ["DFT reaches this structure both by itself and after a learned potential has taken the relaxation's first steps. No distortion of lower symmetry was looked for, except any that an order of spins or orbitals brings, so the crystal may be unstable against one.", "Its volume ends 7% smaller than in the measured structure from which it began. The calculation leaves out thermal and zero-point expansion.", "The strongest bonds, judged by their lengths, form separate C₁₁H₁₂F₆ groups, and the shortest contact between those is H–H at 2.37 Å. Between atoms other than H it is F–F at 2.87 Å.", "No moments survive from a start with parallel spins.", "The band gap is indirect, from the zone-boundary point k = (0.5, 0, 0) to the zone-boundary point k = (0, 0.5, 0.5). The least direct gap lies at a point near k = (0.21, −0.33, 0.01). Here k is in the reciprocal axes of the conventional cell."]}, "run_times": {"relaxation_and_ground_state": ["The learned potential PET-MAD, first guess at the structure, which DFT may not use (58 atoms): 40 s on 4 vCPUs (AMD EPYC).", "r²SCAN+rVV10 single point, 2 runs (58 atoms, spin-polarised): 13 s (20 k-points) and 14 s (24 k-points) on 16 vCPUs (AMD EPYC).", "r²SCAN+rVV10 relaxation, 5 runs (58 atoms): from 10 s (24 k-points, 2 steps) to 28 s (24 k-points, 13 steps) on 16 vCPUs (AMD EPYC), summing to 94 s.", "r²SCAN+rVV10 single point with band energies, 2 runs (58 atoms, 24 k-points): 22 s (bands at 107 k-points) and 23 s (bands at 60 k-points) on 16 vCPUs (AMD EPYC).", "Together these used 47 vCPU-minutes."]}}